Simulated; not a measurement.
{"formula": "Sr2TiPd3As4", "space_group": "P-4m2", "property": "magnetic moments under pressure", "method": {"name": "r²SCAN, from cells of slightly less and more volume with the shape and atoms relaxed, at 0 K", "program": "dft", "known_error": "In our tests of r²SCAN on three strongly magnetic metals, the net moment's fall with pressure was within 12% of the measured one in two of them, but three times too small in YFe₂, and in 29 crystals whose d ln m/d ln V was 1 or more, another meta-GGA found no magnetic order in half, and typically differed by a factor of two in the rest."}, "caution": "The crystal's structure or ground state is in some doubt; see the notes after the results.", "structure": {"cell": {"a": 4.37, "c": 10.604}, "sites": [["Sr", "2g", 0, 0.5, 0.2653], ["Ti", "1a", 0, 0, 0], ["Pd", "1b", 0.5, 0.5, 0], ["Pd", "2g", 0, 0.5, 0.6223], ["As", "1c", 0.5, 0.5, 0.5], ["As", "1d", 0, 0, 0.5], ["As", "2g", 0, 0.5, 0.8681]], "relaxed_in": "r²SCAN", "starting_structure": "a calculated one from the Alexandria database"}, "values": {"log_moment_slope_with_log_volume": 1.24, "hydrostatic_bulk_modulus_GPa": 90.0}, "ground_state": {"method": "r²SCAN", "program": "dft", "energy_above_hull_meV_per_atom": 57, "magnetic_order": "antiferromagnetic", "kind_of_order_is_decided_in_this_method": false}, "notes_on_the_results": {"notes": ["With 2% less and more volume (steps of 0.02 in ln V), and the shape and atoms relaxed, in the same magnetic order, the pressure changes by +1.90 and −1.70 GPa, which is a bulk modulus of 90.0 GPa. Each 1% of volume changes a by 0.37% and c by 0.26%.", "The integral of the spin density's size, which is 0.06 μB per atom, changes by −2.59% when squeezed and by +2.36% when stretched, so d ln m/d ln V is 1.24.", "The remaining notes are on the crystal's structure and ground state.", "The magnetic order is undecided, since the lowest states are too close to rank with confidence. DFT often gives a metal weak moments that the real one lacks, so this one's may not be real."]}, "run_times": {"this_property": ["r²SCAN relaxation in a fixed cell, 5 runs (20 atoms, 256 k-points, spin-polarised): from 55 s to 99 s (both of those: 3 steps) on 16 vCPUs, summing to 6.5 min."]}}